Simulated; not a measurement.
{"formula": "Ni3Zn5", "space_group": "Cmmm", "property": "orbital make-up of the electronic states", "method": {"name": "r²SCAN, with Löwdin's projections of the states", "program": "our DFT code", "known_error": "In our tests on 61 crystals, our DFT code and VASP agreed within 0.05 eV on a centre and 1 point on a share nine times in ten, but another choice of orbitals often changes a share by 10 to 60% of itself, and typically moves a centre by 0.1 eV, or by 0.3 for an early metal's d and 0.7 for a metal's p."}, "notes": ["Our DFT code projects the states on free atoms' orbitals, made orthogonal by Löwdin's method, and our own script averages over energy, so counts and shares are approximate.", "A shell's centre is the mean energy of the middle 80% of its filled states, over all its element's atoms, and its marks are the means around their 10% and 90% points. Its count includes its share of the bonds, so a formally empty shell has one too.", "In our tests against measurement (in arXiv:1505.05245 and arXiv:2007.11150), r²SCAN put the d states of Zn and Cd 1.6 to 3.2 eV too high.", "Energies are from the Fermi level, and states are counted down to −12 eV, or −17 for Zn 3d. A shell may have gaps between its marks, so its centre is a mean and needn't be a level. Weight in a distant band can pull a mark far out, and the centre too.", "Densities of states are of both spins, and are converged to about 5%, except beside narrow peaks and in dips. Those at the Fermi level are averaged over about 0.1 eV, so beside a steep edge they take in its tail."], "caution": "Some of these results are doubtful; see the notes after them.", "structure": {"cell": {"a": 7.11, "b": 7.216, "c": 3.772}, "sites": [["Ni", "2a", 0, 0, 0], ["Ni", "4h", 0.271, 0, 0.5], ["Zn", "2b", 0.5, 0, 0], ["Zn", "4e", 0.25, 0.25, 0], ["Zn", "4j", 0, 0.2234, 0.5]], "relaxed_in": "r²SCAN", "starting_structure": "a calculated one from the Alexandria database"}, "values": {"filled_shells": {"Ni 3d": {"electrons_per_atom": 9.1, "centre_eV": -1.88, "lower_mark_eV": -3.3, "upper_mark_eV": -1.0}, "Zn 3d": {"electrons_per_atom": 10.0, "centre_eV": -7.77, "lower_mark_eV": -8.4, "upper_mark_eV": -7.1}}, "states_at_the_fermi_level_per_eV_per_atom": 0.41, "mean_states_per_eV_per_atom_in_ranges_from_the_fermi_level": {"−1.5 to 0 eV": 0.99, "−0.3 to 0 eV": 0.32, "0 to 0.3 eV": 0.43, "0 to 1.5 eV": 0.32}, "shares_at_the_fermi_level_percent": {"Ni 3d": 53, "Zn 3d": 1, "the rest": 45}, "states_at_the_fermi_level_per_eV_per_atom_of_its_element": {"Ni 3d": 0.59, "Zn 3d": 0.009}}, "ground_state": {"method": "r²SCAN", "program": "our DFT code", "energy_above_hull_meV_per_atom": 33, "magnetic_order": "none"}, "notes_on_the_results": {"notes": ["Within 1.5 eV of the Fermi level the density of states, per eV and atom and averaged over about 0.1 eV, is highest (2.75) at −1.35 eV. It stays above half of that from −1.58 to −1.07 eV, which reaches beyond those 1.5 eV. Within 1.5 eV of the Fermi level it is lowest (0.22) at the upper end of that range.", "The rest of the states lies in shells that aren't named, such as most elements' outer s, or in no orbital, as between the atoms. At the Fermi level it is so large that the named shells are a poor description. Most metals' empty p shells aren't projected on, so their neighbours' counts and shares take in part of that weight.", "The remaining notes are on the crystal's structure and ground state.", "Another structure of this formula, one from Alexandria in space group I4/mmm, lies 9 meV per atom below the crystal."]}, "run_times": {"this_property": ["Our DFT code, r²SCAN single point with density of states (8 atoms, 490 k-points, 2,873-point k-mesh for the density of states): 22 s on 16 vCPUs (Intel Xeon)."]}}